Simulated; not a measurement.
{"formula": "YVCo2Sb2", "space_group": "Pmn2_1", "property": "relaxed structure and formation energy", "method": {"name": "r²SCAN", "program": "dft", "known_error": "On compounds other than oxides and halides in our tests, it missed measured formation enthalpies by 0.06 eV per atom and volumes by 1.6% on average. Its competing phases and elements may have used any of our builds. Put on one zero, their energies agreed within 0.13 meV per atom in nine of ten, but about one magnetic run in fifty ended in another state."}, "notes": ["A learned potential took the relaxation's first steps, and DFT finished it. No distortion of lower symmetry was looked for, except any that an order of spins or orbitals brings, so the crystal may be unstable against one.", "The values with spin–orbit coupling rest on a further run, with no atom moved. All the others leave it out.", "The hull is built from a list of measured and predicted phases of these elements, in the same method. Most of those were relaxed by a learned potential and then loosely by DFT, which in a few left the potential's cell as it was.", "In our tests the cohesive energies of 22 transition metals missed by 0.4 eV per atom on average, and a compound carries its elements' errors in proportion.", "A label such as Co1 counts that element's sites, in the structure's order.", "Our list of phases has no other structure of this formula, so none was compared.", "r²SCAN puts the magnetic metals Cr, Fe and Co too low in energy beside many of their compounds, so one that has been made can seem unstable, most of all where that element is among its competing phases. In our tests, the formation energies of CoSb, Co₂P, Zr₂Co, HfCo₂, FeGe, FeSi and Cr₃Si lay about 0.1 to 0.2 eV per atom above measured ones, but those of Pt's alloys with Cr or Fe (CrPt₃, FePt, FePt₃ and Fe₃Pt) lay about as far below."], "caution": "Some of these results are doubtful; see the notes after them.", "structure": {"cell": {"a": 4.255, "b": 8.574, "c": 6.067}, "sites": [["Y", "2a", 0, 0.1205, 0], ["V", "2a", 0, 0.6178, 0.0255], ["Co", "2a", 0, 0.3943, 0.275], ["Co", "2a", 0, 0.8294, 0.2239], ["Sb", "2a", 0, 0.1454, 0.4991], ["Sb", "2a", 0, 0.6165, 0.5311]], "relaxed_in": "r²SCAN", "before_relaxation": {"source": "a calculated one from the Open Quantum Materials Database", "space_group": "Pmn2_1", "cell": {"a": 4.274, "b": 8.59, "c": 6.092}, "sites": [["Y", "2a", 0, 0.1206, 0], ["V", "2a", 0, 0.6175, 0.0237], ["Co", "2a", 0, 0.3943, 0.2731], ["Co", "2a", 0, 0.8299, 0.2239], ["Sb", "2a", 0, 0.1449, 0.4982], ["Sb", "2a", 0, 0.6163, 0.5316]]}}, "values": {"formation_energy_eV_per_atom": -0.468, "energy_above_hull_meV_per_atom": 118, "cohesive_energy_eV_per_atom": 4.36, "band_gap_eV": 0.78, "gap_is_direct": false, "least_direct_gap_eV": 0.95, "density_g_per_cm3": 7.52, "volume_Å3_per_atom": 18.45, "magnetic_order": "none", "formation_energy_with_spin_orbit_eV_per_atom": -0.467, "band_gap_with_spin_orbit_eV": 0.77, "least_direct_gap_with_spin_orbit_eV": 0.95, "dimensions_of_bonding": 3, "is_polar": true, "nearest_neighbours_Å": {"V–Co": 2.18, "Co–Sb": 2.46, "Y–Co": 2.74}, "neighbours": {"Y": "4 Co (2 at 2.74, 1 at 2.84 and 1 at 2.88 Å) and 6 Sb at 3.04 to 3.12 Å", "V": "4 Co (1 at 2.18, 1 at 2.44 and 2 at 2.62 Å) and 6 Sb at 2.93 to 3.07 Å", "Co1": "3 V (1 at 2.44 and 2 at 2.62 Å), 4 Sb (1 at 2.46, 1 at 2.53 and 2 at 2.59 Å) and 1 Y at 2.88 Å", "Co2": "1 V at 2.18 Å, 4 Sb (2 at 2.54, 1 at 2.61 and 1 at 3.18 Å) and 3 Y (2 at 2.74 and 1 at 2.84 Å)", "Sb1": "4 Co (1 at 2.53, 2 at 2.54 and 1 at 3.18 Å), 2 V at 2.95 Å and 4 Y (1 at 3.04, 1 at 3.05 and 2 at 3.12 Å)", "Sb2": "4 Co (1 at 2.46, 2 at 2.59 and 1 at 2.61 Å), 4 V (2 at 2.93, 1 at 3.00 and 1 at 3.07 Å) and 2 Y at 3.11 Å"}, "shortest_distances_of_other_pairs_Å": {"Co–Co": 3.74}, "lowest_mixture_of_other_formulas": [{"formula": "V4Co5Sb5", "space_group": "I-4", "share_of_atoms": 0.467, "formation_energy_eV_per_atom": -0.235, "structure_is_from": "OQMD"}, {"formula": "YSb", "space_group": "Fm-3m", "share_of_atoms": 0.333, "formation_energy_eV_per_atom": -1.399, "structure_is_from": "the Materials Project"}, {"formula": "Co", "share_of_atoms": 0.133}, {"formula": "VCo", "space_group": "Pm-3m", "share_of_atoms": 0.067, "formation_energy_eV_per_atom": -0.155, "structure_is_from": "the Materials Project"}], "energy_above_that_mixture_meV_per_atom": 118}, "notes_on_the_results": {"notes": ["The formation energy is relative to hcp Y (ferromagnetic in r²SCAN, unlike the real metal; the moments lower that metal by about 40 meV per Y atom), bcc V, ferromagnetic fcc Co (lower in r²SCAN than its usual form) and rhombohedral Sb.", "No moments survive from a start with parallel spins. The first, coarse run had moments, which died in the relaxation.", "The band gap is indirect, from a point near k = (0, 0, 0.47) to the zone-boundary point k = (0.5, 0, 0). The least direct gap lies at Γ. Here k is in the reciprocal axes of the conventional cell.", "Without spin–orbit coupling, a narrow gap in r²SCAN of a compound of Sb, Te, Hg or Tl can be too wide as well as too narrow."]}, "run_times": {"relaxation_and_ground_state": ["The learned potential PET-OMat, first guess at the structure, which DFT may not use (12 atoms): 10 s on 4 vCPUs (Intel Xeon).", "r²SCAN single point, 4 runs (12 atoms): from 12 s (48 k-points) to 58 s (54 k-points, spin-polarised) on 4 vCPUs (Intel Xeon), summing to 2.2 min.", "r²SCAN relaxation, 2 runs (12 atoms, 90 k-points, spin-polarised, 6 steps): 35 to 40 s each on 16 vCPUs (AMD EPYC).", "r²SCAN single point with band energies (12 atoms, 108 k-points, bands at 129 k-points): 21 s on 16 vCPUs (AMD EPYC).", "r²SCAN single point with band energies (12 atoms, 108 k-points, bands at 29 k-points): 29 s on 4 vCPUs (Intel Xeon).", "r²SCAN+SOC single point with band energies (12 atoms, 48 k-points, bands at 14 k-points): 16 s on 16 vCPUs (AMD EPYC).", "Together these used 41 vCPU-minutes."]}}